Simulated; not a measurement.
{"formula": "InAs", "space_group": "F-43m", "property": "point defect", "of": {"defect": "Sn on As's site"}, "method": {"name": "DD-RSH-CAM supercell at one k-point, with the atoms relaxed from where r²SCAN+rVV10 left them after a search in PBEsol, and corrected for its size", "program": "VASP 6.6.1, with our DFT code for the band gap and the permittivities, our DFT code for the step to the valence-band top, and pydefect 0.10.1 for the correction", "known_error": "Four deep acceptors' levels were 0.4 to 1.2 eV deeper than measured; those tests had no relaxation in the hybrid. This method failed a later check on impurities in Ge, which was that check's only host with a gap under 1 eV. It missed 3 of 7 measured levels, and we allowed at most a fifth. With each missed one put at a band edge, it was off by 30% of the gap on average, and a guess of mid-gap by 38%. That leaves out 23 more, which it hadn't settled or hadn't been run for. Any check of this hybrid's levels against measurement, here or in the notes, used r²SCAN's step from the supercell's highest filled level to the valence-band top. None was repeated with the hybrid's own step, which is used here. That step is calculated in our DFT code, and is taken to be the same in VASP."}, "notes": ["Those differ slightly, which adds to the error of any difference between the runs, and can by itself fail a check.", "Charges from +1 to −1 were calculated, in a supercell of 54 atoms whose images lie 12.9 Å apart. There, at one mean-value k-point, away from Γ, VASP relaxed nine defect structures with PBEsol, and then, with r²SCAN+rVV10, the best at each charge that the defect held. A relaxation stops, often at its first step in the second functional, once it is predicted to gain under 4 meV more in the first or 8 meV in the second, and that gain is counted. One that runs out of steps may have up to 50 meV left. The size correction (after Kumagai and Oba) uses a static permittivity of 14.9, from our DFT code's perturbation theory with r²SCAN. That functional gives this crystal a direct gap of only 0.15 eV, so the permittivity is a rough one, from a coarse k-mesh that avoids the points of high symmetry."], "caution": "Some of these results are doubtful; see the notes after them.", "structure": {"cell": {"a": 6.082}, "sites": [["In", "4a", 0, 0, 0], ["As", "4c", 0.25, 0.25, 0.25]], "relaxed_in": "r²SCAN+rVV10", "starting_structure": "a measured one from the Crystallography Open Database"}, "values": {"host_band_gap_eV": 0.47, "stable_charges": [1, 0], "further_charges_may_be_stable": true, "transition_levels": [{"charges": "+1/0", "above_valence_band_eV": 0.07, "below_conduction_band_eV": 0.4}]}, "ground_state": {"method": "r²SCAN+rVV10", "program": "our DFT code", "energy_above_hull_meV_per_atom": 0, "magnetic_order": "none"}, "notes_on_the_results": {"notes": ["VASP then relaxed the perfect cell and four of the defect's structures in DD-RSH-CAM, on the same lattice but without dispersion forces. The perfect cell's atoms hardly moved. The valence-band top is the perfect cell's highest level, moved by DD-RSH-CAM's own step from its k-point to the true top, and the gap of 0.5 eV is DD-RSH-CAM's by our DFT code. The step from the perfect cell's highest filled level to the valence-band top is 0.14 eV, by two DD-RSH-CAM runs in our DFT code on r²SCAN+rVV10's structures: the perfect supercell at its one k-point, and the crystal's own cell on a k-mesh. Having only one k-point shifts that level, usually downwards through the exact exchange, and counting the step from it cancels that error. DD-RSH-CAM's share of exact exchange falls from 100% at short range to 7% at long range, which is the inverse of the crystal's electronic permittivity, and is half way between at 0.4 Å.", "With r²SCAN+rVV10, VASP also ran the states that are stable or nearly so in a larger supercell, of 128 atoms whose images lie 17.2 Å apart, but at a charge of 0, a carrier that was held in the first cell didn't stay localised there. So they all keep the first cell's energies, of which that state's is less sure than usual.", "As the Fermi level rises through the gap, the defect's charge goes from +1 to 0. (+1/0) lies 0.07 eV above the valence-band top and 0.40 eV below the conduction-band bottom. No negative state was found to be stable in the gap (though the crossing (0/−1) lies only 0.07 eV inside the conduction band).", "Counting from the valence-band top, the study from r²SCAN+rVV10's energies, in HSE06's gap of 0.4 eV, has (+1/0) at 0.00 eV. That puts (+1/0) 0.42 eV below HSE06's conduction-band bottom.", "At a charge of 0, with one unpaired electron and 51% of the atoms' spin on one Sn and two As, it has 4 In at 2.71 to 2.78 Å, where As had 4 In at 2.63 Å. At a charge of +1, with two unpaired electrons and 34% of the atoms' spin on one Sn, it has 4 In at 2.76 to 2.88 Å, where As had 4 In at 2.63 Å.", "The defect's own relaxation in DD-RSH-CAM gained 0.02 eV at +1, 0.02 eV at 0 and 0.01 eV at −1.", "By a count of its electrons this Sn is a single acceptor, with a closed shell at a charge of −1. That misses being stable by no more than this method can err, so it may well be stable. Each charge's spin was chosen at a k-point that splits degenerate levels, and in PBEsol unless another came close there, so a higher one may be the true one. Only the nearest neighbours are listed, so longer bonds may be left out.", "In r²SCAN another spin lay about as low at a charge of +1. The hybrid wasn't run with that spin, so such a charge may be more stable than it seems here.", "The level (+1/0) lies so near the valence-band top that the charge +1 may not be stable.", "The functionals r²SCAN+rVV10, HSE06 and DD-RSH-CAM disagree on whether this defect can turn positive (a donor level): in r²SCAN+rVV10 and DD-RSH-CAM it is stable at a charge of +1 and 0; in HSE06 at 0. A level counts here however deep it is, and needn't dope the crystal. Further charges may be stable in each. The one level that can be compared is (+1/0): r²SCAN+rVV10 and DD-RSH-CAM put it 0% and 15% of the way up their gaps, and differ by 15% of the gap. These results aren't independent: each hybrid starts from r²SCAN+rVV10's structures and spins and tries no other charge, and r²SCAN+rVV10 takes HSE06's band edges.", "The remaining notes are on the crystal's structure and ground state.", "In r²SCAN+rVV10, a gap as narrow as this crystal's is often half the real one, or less."]}, "run_times": {"this_property": ["Our DFT code, r²SCAN DFPT permittivity and Born charges with their ground state (2 atoms, 9×9×9 k-mesh, 14×14×14 k-mesh for the density and further k-points of its own for the field's response): 18 s on 4 vCPUs (Intel Xeon).", "Our DFT code, RPA@r²SCAN dielectric matrix at one q-point with its ground state (2 atoms, 2×2×2 k-mesh, 505 empty bands, 150 eV screening cutoff): 3 s on 4 vCPUs (Intel Xeon).", "Our DFT code, DD-RSH-CAM single point (2 atoms, 7×7×7 k-mesh): 9 s on 16 vCPUs (Intel Xeon).", "Our DFT code, DD-RSH-CAM's screened stand-in single point with band energies, 2 runs (2 atoms, 7×7×7 k-mesh): 13 s (bands at 1 k-point) and 17 s (bands at 2 k-points) on 16 vCPUs (Intel Xeon).", "Our DFT code, r²SCAN single point, 2 runs (2 atoms): 2 s (6×6×6 k-mesh) and 6 s (9×9×9 k-mesh) on 4 vCPUs (AMD EPYC 9R45).", "Our DFT code, r²SCAN single point with band energies, 4 runs (2 atoms, 7×7×7 k-mesh): from 3 s (bands at 2 k-points) to 5 s (bands at 4 k-points) on 4 vCPUs, summing to 16 s.", "Our DFT code, HSE06 single point with band energies, 2 runs (2 atoms, 7×7×7 k-mesh): 5 s (bands at 1 k-point) and 17 s (bands at 2 k-points) on 16 vCPUs (AMD EPYC).", "Our DFT code, r²SCAN DFPT permittivity and Born charges with their ground state (2 atoms, 5×5×5 k-mesh): 16 s on 4 vCPUs (Intel Xeon Platinum 8488C).", "Our DFT code, r²SCAN DFPT Γ-point phonons with their ground state (2 atoms, 5×5×5 k-mesh): 31 s on 4 vCPUs (Intel Xeon Platinum 8259CL).", "pydefect, finite-size charge corrections, 20 runs: 2 to 3 s each on 4 vCPUs, summing to 47 s.", "Our DFT code, DD-RSH-CAM single point of the perfect supercell for the step to the valence-band top (54 atoms, 1 k-point): 84 s on 16 vCPUs (Intel Xeon).", "Our DFT code, DD-RSH-CAM single point with band edges for the step to the valence-band top (2 atoms, 392 k-points): 31 s on 16 vCPUs (Intel Xeon).", "Its runs, timed or not, include those on the perfect crystal, and the semilocal search for the defect's structures."]}}